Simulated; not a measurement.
{"formula": "CaCu2Sb2", "space_group": "P4/nmm", "property": "Mössbauer parameters", "of": {"nucleus": "121Sb"}, "method": {"name": "r²SCAN", "program": "dft", "known_error": "In our tests its isomer shifts missed 16 measured ones by 0.5 mm/s on average, and its quadrupole couplings missed 83 measured ones of various elements, three of them Sb's, by 10% in the median."}, "notes": ["The parameters are for atoms at rest. Velocities are for the γ ray of 37.13 keV. The coupling is eQVzz, for the ground level's tabulated quadrupole moment Q of −543 mb (Stone, IAEA, INDC(NDS)-0833, 2021). A site's number counts its element's sites in the structure's order.", "The isomer shift is against InSb, from the density at the nucleus by a straight line that is fitted to the measured shifts of 16 sites. In our tests that line put InSb itself at +0.47 mm/s, and not at zero. How well it ranks similar crystals hasn't been tested.", "Spin–orbit coupling is left out, which can move the gradients at and beside Sb. In our tests it moved some heavy elements' by next to nothing, and Bi's in Bi₂Se₃ by over half."], "caution": "Some of these results are doubtful; see the notes after them.", "structure": {"origin_choice": 2, "cell": {"a": 4.448, "c": 10.877}, "sites": [["Ca", "2c", 0.25, 0.25, 0.2308], ["Cu", "2a", 0.75, 0.25, 0], ["Cu", "2c", 0.25, 0.25, 0.6366], ["Sb", "2b", 0.75, 0.25, 0.5], ["Sb", "2c", 0.25, 0.25, 0.8674]], "relaxed_in": "r²SCAN", "starting_structure": "a calculated one from the Open Quantum Materials Database"}, "values": {"sites": {"Sb1": {"isomer_shift_mm_per_s": -1.45, "quadrupole_coupling_mm_per_s": 10.32, "Vzz_1e21_V_per_m2": -23.5, "asymmetry": 0, "Vzz_axis": "along c"}, "Sb2": {"isomer_shift_mm_per_s": 2.07, "quadrupole_coupling_mm_per_s": 1.04, "Vzz_1e21_V_per_m2": -2.36, "asymmetry": 0, "Vzz_axis": "along c (towards a neighbouring Cu)"}}, "mean_isomer_shift_mm_per_s": 0.31}, "ground_state": {"method": "r²SCAN", "program": "dft", "energy_above_hull_meV_per_atom": 44, "magnetic_order": "none"}, "notes_on_the_results": {"notes": ["At Sb2, a coarser mesh of k-points changes the quadrupole coupling by 0.06 mm/s.", "By Löwdin's projections, Sb1's valence shell holds 1.75 s and 3.66 p electrons, of which the p orbital along the axis of Vzz holds 1.45 electrons, and the two across it 1.10 each on average; Sb2's valence shell holds 1.61 s and 4.23 p electrons, of which the p orbital along the axis of Vzz holds 1.41 electrons, and the two across it 1.41 each on average. These counts move charge from anions to cations, so they compare only between sites with like neighbours, and to about 0.03 electron. In our tests such counts followed large changes of a gradient, but not always those of about 10%. In a few test crystals an s electron was worth about −19 mm/s of shift, and a p electron +1.", "The remaining notes are on the crystal's structure and ground state.", "Learned potentials relaxed some other structures of this formula and put them higher, and DFT didn't calculate them, so one may still be lower."]}, "run_times": {"this_property": ["r²SCAN single point with electric field gradients (10 atoms, 1,960 k-points): 26 s on 16 vCPUs (AMD EPYC).", "r²SCAN single point with electric field gradients (10 atoms, 800 k-points): 43 s on 4 vCPUs (AMD EPYC).", "r²SCAN single point (10 atoms, 384 k-points): 35 s on 4 vCPUs (AMD EPYC).", "Together these used 12 vCPU-minutes."]}}